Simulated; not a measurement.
{"formula": "Sr2AuAl3", "space_group": "Fmmm", "property": "plasma frequency and Fermi velocity", "method": {"name": "r²SCAN", "program": "The DFT code and BoltzTraP2 26.3.1", "known_error": "In our tests on 28 metals, its plasma frequencies missed the measured ones by 13% in the median and were mostly too high, most of all in the magnets Fe and FeSn, at 1.7 and 2.6 times the measured."}, "notes": ["BoltzTraP2 interpolated the bands from 2116 irreducible k-points. The sums over the Fermi surface are at 300 K, without spin–orbit coupling. The plasma frequency is Drude's, unscreened. All electrons are taken to have one mean free path λ, which isn't calculated. Correlations that make electrons heavier are left out."], "values": {"plasma_frequency_eV": 3.68, "rms_fermi_velocity_1e5_m_per_s": 5.14, "resistivity_times_mean_free_path_1e-16_ohm_m2": 20.6, "lowest_plasma_frequency_eV": 2.9, "highest_plasma_frequency_eV": 4.12, "resistivity_times_mean_free_path_along_best_axis_1e-16_ohm_m2": 17.8, "resistivity_times_mean_free_path_along_worst_axis_1e-16_ohm_m2": 28.3}, "structure": {"cell": {"a": 8.872, "b": 9.139, "c": 15.811}, "sites": [["Sr", "8f", 0.25, 0.25, 0.25], ["Sr", "8g", 0.2414, 0, 0], ["Au", "8i", 0, 0, 0.1666], ["Al", "8i", 0, 0, 0.3313], ["Al", "16m", 0, 0.2493, 0.0847]], "relaxed_in": "r²SCAN", "starting_structure": "a calculated one from the Alexandria database"}, "ground_state": {"method": "r²SCAN", "program": "dft", "energy_above_hull_meV_per_atom": 64, "magnetic_order": "none"}, "notes_on_the_results": {"notes": ["The plasma frequency is 4.12 eV along c, 3.92 along b and 2.90 along a, with a root mean square of 3.68. On their own k-mesh, these sums have 0.52 states per eV and atom at the Fermi level.", "The resistivity times λ is 17.8 × 10⁻¹⁶ Ω m² along c, 18.6 along b and 28.3 along a, with a harmonic mean of 20.6."]}, "run_times": {"this_property": ["r²SCAN single point with band energies, 10 runs (12 atoms, 147 k-points): from 8 s (bands at 50 k-points) to 37 s (bands at 832 k-points) on 16 vCPUs (AMD EPYC), summing to 3.5 min.", "BoltzTraP2, band interpolation and Boltzmann transport, 5 runs (12 atoms, 8 bands): from 3 s (50 irreducible k-points) to 24 s (2,116 irreducible k-points) on 4 vCPUs (Intel Xeon), summing to 41 s.", "Together these used 59 vCPU-minutes."]}}